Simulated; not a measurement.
{"formula": "SrIn4Sn", "space_group": "P6/mmm", "property": "optical response and colour of a metal", "method": {"name": "r²SCAN", "program": "dft", "known_error": "In our tests on 21 metals, its reflectance near 633 nm missed the measured one by 4 percentage points in the median, but by 19 to 28 in copper, TiN and AuAl₂, and in an earlier test by 38 in VN."}, "notes": ["The spectrum is that of independent particles, without local fields or spin–orbit coupling. The free electrons' damping isn't calculated, but taken as 0.1 eV. The transitions between bands are smeared by 0.1 eV, and their lifetimes, which would smooth peaks and dips, are left out.", "A reflectance is a flat surface's at normal incidence, and the colour is that of its mirror reflection in daylight. They and ε are means over polarisations. The film is free-standing and has that mean ε, and the sunlight is AM1.5G. The sphere is far smaller than the wavelength, and a value for a range is a mean over photon energy.", "The lowest plasmon is taken as the first energy at which ε₁ rises through zero with an ε₂ under 2, or under 5 if that zero is sharp. The strongest peak of energy loss can lie far higher. Over 8 eV ε₁ often grazes zero, so the plasmon can be many eV wide, and another zero could have counted. Its energy hasn't been tested against measurement.", "The remaining notes are on the crystal's structure and ground state.", "r²SCAN puts grey tin, the reference for Sn, about 0.1 eV per atom too far below white tin, the metal (against the real difference in Mehl et al., arXiv:2010.07168). So a metal's formation energy can be about 0.1 eV too high for each Sn atom, as our fit to measured intermetallics also finds, with a wide scatter. That changes its energy above the hull only where elemental Sn is a competing phase."], "structure": {"cell": {"a": 5.211, "c": 7.099}, "sites": [["Sr", "1a", 0, 0, 0], ["In", "4h", "1/3", "2/3", 0.2741], ["Sn", "1b", 0, 0, 0.5]], "relaxed_in": "r²SCAN", "starting_structure": "a calculated one from the Alexandria database"}, "values": {"unscreened_plasma_energy_of_free_electrons_eV": 5.77, "least_unscreened_plasma_energy_over_polarisations_eV": 3.94, "polarisation_of_plasmon_and_onset": "across c", "lowest_plasmon_eV": 11.27, "interband_onset_eV": null, "reflectance_percent": {"450 nm": 78, "550 nm": 82, "633 nm": 82, "650 nm": 82}, "permittivity_at_633_nm": {"ε1": -29, "ε2": 27}, "interband_ε2": {"0.5 eV": 111, "0.75 eV": 83, "1 eV": 70, "1.25 eV": 51, "1.5 eV": 38, "2 eV": 24, "3 eV": 7.9, "5 eV": 2.8}, "plasmonic_quality_−ε1/ε2_at_633_nm": 1.1, "colour_CIELAB": {"L*": 93, "a*": 0, "b*": 3, "C*": 3}, "sunlight_absorbed_by_an_opaque_piece_percent": 21, "daylight_through_a_10_nm_film_percent": 16, "width_of_hyperbolic_range_eV": 0.0, "absorption_of_a_small_sphere_in_water_um2_per_um3": {"400 to 700 nm": 8.0, "700 to 1350 nm": 2.1}, "mean_interband_ε2_from_800_to_2500_nm": 67}, "ground_state": {"method": "r²SCAN", "program": "dft", "energy_above_hull_meV_per_atom": 63, "magnetic_order": "none"}, "notes_on_the_results": {"notes": ["The free electrons' plasma energy is 5.77 eV (6.5 across c and 3.9 along c). The plasmon is given for light polarised across c, where the crystal conducts best. With the transitions between bands, the lowest plasmon lies at 11.27 eV, where that polarisation's ε₁ rises through zero and ε₂, with the free electrons' part, is 0.16.", "For light polarised across c, the ε₂ of the transitions between bands is already over 1 at 0.3 eV, the lowest energy that is looked at, so no onset is given. A clear window, in which it stays under 1 just above the plasmon, is looked for only where the plasmon lies under 5 eV.", "At 633 nm, by axis, ε is −36 + 16i across c and −14 + 48i along c. Depending on the polarisation, it reflects 88% across c and 71% along c, a contrast of 16 points by the unrounded values.", "The absorption of a small sphere of it in water has no strong, clear peak between 0.5 and 5 eV, but rises to 139 μm² per μm³ by 5 eV. The sphere's plasmon needs ε₁ near −3.5 and a small ε₂.", "From 1.17 eV to 1.84 eV, ε₁ is negative for one polarisation and positive for another, and that is the widest of several such stretches. But to count as hyperbolic it has to be larger in size than ε₂ in both, and no such range is 0.05 eV wide. Within that stretch it comes nearest at 1.60 eV, where ε is −49 + 36i across c and 11 + 36i along c."]}, "run_times": {"this_property": ["r²SCAN single point with independent-particle optics (6 atoms, 486 k-points, 93 bands, k·p interpolation between the k-points): 62 s on 4 vCPUs (AMD EPYC)."]}}